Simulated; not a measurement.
{"formula": "Tl2MgMnBr6", "space_group": "P2_1/c", "property": "electric field gradients and quadrupole couplings", "method": {"name": "r²SCAN+U+rVV10 (U = 1.7 eV on Mn)", "program": "dft", "known_error": "In our tests on 74 crystals, none a known magnet or with a U, 83 quadrupole couplings lay typically 10% from the measured ones, but small ones can be far off, and in four salts with nearly degenerate d orbitals Fe's Mössbauer splittings were mostly 1.6 to 3 times too large."}, "notes": ["The gradients are for atoms at rest. Vzz is the tensor's principal value of largest size. A coupling is the size of eQVzz/h, for the isotope's tabulated quadrupole moment Q (Stone, IAEA, INDC(NDS)-0833, 2021). A site's number counts its element's sites in the structure's order.", "Spin–orbit coupling is left out, which can move the gradients at and beside Tl. In our tests it moved some heavy elements' by next to nothing, and Bi's in Bi₂Se₃ by over half.", "We haven't compared a gradient at Tl with measurement, so the known error doesn't cover it.", "The gradients are those of the magnetic state, whose order, uneven filling of the orbitals or slight distortion can give a site a gradient or an asymmetry that the structure's symmetry forbids. Where it makes a site's atoms differ, the largest is given. An NQR line leaves out the hyperfine field of that order, which would split it.", "The remaining notes are on the crystal's structure and ground state.", "In our tests on five chlorides and bromides, the gap in r²SCAN with a U was up to 1.5 eV too narrow.", "r²SCAN+U+rVV10 can choose the wrong magnetic order, or give one to a crystal that really has none."], "caution": "Some of these results are doubtful; see the notes after them.", "values": {"sites": {"Tl": {"Vzz_1e21_V_per_m2": 3.75, "asymmetry": 0.94}, "Mg": {"Vzz_1e21_V_per_m2": -0.119, "asymmetry": 0.56, "isotope": "25Mg", "quadrupole_coupling_size_MHz": 0.573, "highest_NQR_line_MHz": 0.163}, "Mn": {"Vzz_1e21_V_per_m2": -0.39, "asymmetry": 0.61, "isotope": "55Mn", "quadrupole_coupling_size_MHz": 3.15, "highest_NQR_line_MHz": 0.888}, "Br1": {"Vzz_1e21_V_per_m2": 16.8, "asymmetry": 0.27, "Vzz_axis": "along its bonds to Mg and Mn", "isotope": "79Br", "quadrupole_coupling_size_MHz": 125, "highest_NQR_line_MHz": 63.4}, "Br2": {"Vzz_1e21_V_per_m2": 16.9, "asymmetry": 0.02, "Vzz_axis": "at 12° to its shortest bond (to Mg)", "isotope": "79Br", "quadrupole_coupling_size_MHz": 126, "highest_NQR_line_MHz": 63.1}, "Br3": {"Vzz_1e21_V_per_m2": 16.9, "asymmetry": 0.02, "Vzz_axis": "towards a neighbouring Mn", "isotope": "79Br", "quadrupole_coupling_size_MHz": 126, "highest_NQR_line_MHz": 63.2}}}, "structure": {"cell": {"a": 7.277, "b": 7.467, "c": 12.81, "beta": 124.58}, "sites": [["Tl", "4e", 0.2673, 0.0615, 0.75], ["Mg", "2a", 0, 0, 0], ["Mn", "2d", 0.5, 0, 0.5], ["Br", "4e", 0.1813, 0.001, 0.2492], ["Br", "4e", 0.233, 0.7036, 0.0324], ["Br", "4e", 0.3304, 0.2021, 0.0327]], "relaxed_in": "r²SCAN+U+rVV10 (U = 1.7 eV on Mn)", "starting_structure": "a calculated one from the Alexandria database"}, "ground_state": {"method": "r²SCAN+U+rVV10", "program": "dft", "energy_above_hull_meV_per_atom": 35, "magnetic_order": "antiferromagnetic"}, "notes_on_the_results": {"notes": ["By Löwdin's projections, Br1's p orbital along the axis of Vzz holds 1.82 electrons, and the two across it 1.87 each on average; Br2's p orbital along the axis of Vzz holds 1.82 electrons, and the two across it 1.87 each on average; Br3's p orbital along the axis of Vzz holds 1.82 electrons, and the two across it 1.87 each on average. These counts move charge from anions to cations, so they compare only between sites with like neighbours, and to about 0.03 electron. In our tests an imbalance of under 0.2 electron followed the gradient poorly.", "Where the asymmetry is near 1, Vzz's sign and axis say little."]}, "run_times": {"this_property": ["r²SCAN+U+rVV10 single point with electric field gradients (20 atoms, 72 k-points, spin-polarised): 89 s on 16 vCPUs (Intel Xeon).", "r²SCAN+U+rVV10 single point (20 atoms, 72 k-points, spin-polarised): 2.5 min on 16 vCPUs (Intel Xeon).", "Together these used 63 vCPU-minutes."]}}